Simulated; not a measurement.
{"formula": "Nb2W", "space_group": "Fmmm", "property": "Bader charges", "method": {"name": "r²SCAN, with Bader's analysis of the density", "program": "our DFT code", "known_error": "In our tests on over 100 crystals, our DFT code's and VASP's mean charges of an element differed by 0.01 e in the median, and by about 0.3 e at most, in perchlorates, where our DFT code's match a calculation with all the electrons."}, "notes": ["A Bader charge is not an oxidation state: in a salt it's usually smaller, and in an alloy it also counts how the atoms share the space.", "Our own script averages the atoms' charges, and gives any maximum of the density on a bond between two like atoms of a non-metal or metalloid to those atoms.", "Electrons between the atoms, as in an electride, count as an atom's unless the density has a maximum there.", "The values leave out spin–orbit coupling."], "caution": "The crystal's structure or ground state is in some doubt; see the notes after the results.", "values": {"mean_charges_e": {"Nb": 0.24, "W": -0.49}, "mean_basin_volumes_Å3": {"Nb": 16.5, "W": 18.6}}, "structure": {"cell": {"a": 3.232, "b": 4.617, "c": 13.813}, "sites": [["Nb", "8i", 0, 0, 0.3372], ["W", "4a", 0, 0, 0]], "relaxed_in": "r²SCAN", "starting_structure": "a calculated one, made by putting other elements into a structure from the Materials Project or the Crystallography Open Database and relaxing it with the learned potential PET-OMat"}, "ground_state": {"method": "r²SCAN", "program": "our DFT code", "energy_above_hull_meV_per_atom": 21, "magnetic_order": "none"}, "notes_on_the_results": {"notes": ["The remaining notes are on the crystal's structure and ground state.", "Another structure of this formula, one from Alexandria in space group I4/mmm, lies 7 meV per atom below the crystal."]}, "run_times": {"this_property": ["Our DFT code, r²SCAN single point with Bader charges (3 atoms, 4,608 k-points): 53 s on 4 vCPUs (Intel Xeon)."]}}